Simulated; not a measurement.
{"formula": "BaMgBiF", "space_group": "P4/nmm", "property": "lattice thermal conductivity", "of": {"temperature_K": 300}, "method": {"name": "the phonons' Boltzmann equation with three-phonon, four-phonon and isotope scattering, and wave-like tunnelling between branches, on forces from r²SCAN+rVV10", "program": "The DFT code, phono3py 4.13 and FourPhonon 1.3, with our own scripts for the force constants", "known_error": "In our test of r²SCAN near 300 K on 44 crystals that are bonded in three dimensions, it lay typically 13% above single crystals' measured values and 50% above polycrystals', and one in ten was off by a factor of 2."}, "notes": ["The crystal is taken as perfectly ordered, and any mixing of its elements on one kind of site, as in a solid solution, would usually lower the conductivity, and greatly if their masses differ widely.", "The conductivity is a mean over directions, for the perfect lattice as it is at 0 K, whether or not that survives to this temperature.", "The force constants were fitted to the forces in 90 randomly displaced supercells, with Born charges found by perturbation theory with r²SCAN.", "The strongest bonds set the cubic forces' share, which says little of a loosely held atom.", "The carriers' medians are weighted by the heat that each mode carries, and that of the free path needn't be the product of the other two. These medians follow whichever modes still carry the heat, so more scattering can raise them.", "Branches are counted from the lowest at each wavevector.", "The phonons' mesh has 1,183 wavevectors, and a listed mode's share of the heat is that of all its equivalent wavevectors together. The modes nearest Γ also stand for the longer waves that the mesh misses, so their shares, and those of the lowest frequencies, depend on the mesh.", "Tunnelling between branches is in the conductivity, and is left out of the shares of the heat and of the medians.", "Wavevectors q are in the reciprocal axes of the conventional cell.", "The vibrations are calculated without spin–orbit coupling, which can shift them with such heavy atoms.", "The remaining notes are on the crystal's structure and ground state.", "Without spin–orbit coupling, the gap in r²SCAN+rVV10 of a compound of Pb, Bi or Po can be far wider than the real one, as it is in PbTe and Bi₂Te₃.", "With spin–orbit coupling a gap in r²SCAN+rVV10 is usually too narrow, so it needn't be nearer the real one than the gap without."], "values": {"conductivity_W_per_m_K": 3.7, "conductivity_by_axis_W_per_m_K": {"a": 4.1, "b": 4.1, "c": 2.9}, "isotopically_pure_conductivity_W_per_m_K": 3.8, "conductivity_in_100_nm_grains_W_per_m_K": 2.6, "conductivity_by_axis_within_one_100_nm_grain_W_per_m_K": {"a": 3.0, "b": 3.0, "c": 1.9}, "frequency_below_which_heat_is_carried_in_100_nm_grains_cm-1": {"50%": 52, "90%": 192}, "percent_of_heat_by_the_lowest_three_branches_in_100_nm_grains": 54, "lattice_thermal_diffusivity_mm2_per_s": 2.5, "isochoric_heat_capacity_MJ_per_m3_K": 1.49, "heat_carriers": {"median_free_path_nm": 23, "median_speed_km_per_s": 1.7, "median_lifetime_ps": 14, "percent_of_heat_capacity_that_carries_half_the_heat": 2.9}, "frequency_below_which_heat_is_carried_cm-1": {"50%": 45, "90%": 99}, "percent_of_heat_by_frequency_cm-1": {"0 to 25": 24, "25 to 50": 33, "50 to 75": 27, "75 to 100": 6, "100 to 125": 1, "125 to 150": 0, "150 to 175": 0, "175 to 200": 3, "200 to 225": 3, "over 225": 3}, "percent_of_heat_by_branch": {"1": 22, "2": 17, "3": 25, "4": 8, "5": 7, "6": 4, "7 to 24": 17}, "modes_that_carry_the_most_heat": [{"branch": 3, "at": "q = (1/13, 0, 0)", "equivalent_wavevectors": 4, "frequency_cm-1": 21, "speed_km_per_s": 3.7, "lifetime_ps": 90, "percent_of_heat": 4.4}, {"branch": 3, "at": "q = (0, 0, 1/7)", "equivalent_wavevectors": 2, "frequency_cm-1": 13, "speed_km_per_s": 2.7, "lifetime_ps": 240, "percent_of_heat": 2.6}, {"branch": 1, "at": "q = (1/13, 0, 1/7)", "equivalent_wavevectors": 8, "frequency_cm-1": 12, "speed_km_per_s": 1.7, "lifetime_ps": 160, "percent_of_heat": 2.6}, {"branch": 3, "at": "q = (1/13, 0, 1/7)", "equivalent_wavevectors": 8, "frequency_cm-1": 27, "speed_km_per_s": 3.5, "lifetime_ps": 27, "percent_of_heat": 2.0}, {"branch": 2, "at": "q = (1/13, 1/13, 0)", "equivalent_wavevectors": 4, "frequency_cm-1": 18, "speed_km_per_s": 2.2, "lifetime_ps": 120, "percent_of_heat": 1.8}, {"branch": 3, "at": "q = (1/13, 1/13, 0)", "equivalent_wavevectors": 4, "frequency_cm-1": 27, "speed_km_per_s": 3.3, "lifetime_ps": 45, "percent_of_heat": 1.5}, {"branch": 1, "at": "q = (1/13, 0, 0)", "equivalent_wavevectors": 4, "frequency_cm-1": 11, "speed_km_per_s": 1.9, "lifetime_ps": 94, "percent_of_heat": 1.3}, {"branch": 1, "at": "q = (1/13, 0, 2/7)", "equivalent_wavevectors": 8, "frequency_cm-1": 18, "speed_km_per_s": 1.8, "lifetime_ps": 85, "percent_of_heat": 1.3}], "heat_capacity_weighted_anharmonic_linewidth_percent_of_frequency": 1.8, "cubic_forces_at_classical_thermal_displacements_percent_of_harmonic": 21, "four_phonon_percent_of_heat_carrying_phonons_scattering": 8, "tunnelling_percent_of_conductivity": 3}, "structure": {"origin_choice": 2, "cell": {"a": 4.656, "c": 9.748}, "sites": [["Ba", "2c", 0.25, 0.25, 0.3655], ["Mg", "2a", 0.75, 0.25, 0], ["Bi", "2c", 0.25, 0.25, 0.8156], ["F", "2b", 0.75, 0.25, 0.5]], "relaxed_in": "r²SCAN+rVV10", "starting_structure": "a calculated one, made by putting other elements into a structure from the Materials Project or the Crystallography Open Database and relaxing it with the learned potential PET-OMat"}, "ground_state": {"method": "r²SCAN+rVV10", "program": "dft", "energy_above_hull_meV_per_atom": 0, "magnetic_order": "none"}, "notes_on_the_results": {"notes": ["The conductivity would be 10% higher without four-phonon scattering, and 4% lower in the relaxation-time approximation.", "Our own correction for the longest sound waves, which phono3py's mesh samples poorly, gives 8% of the conductivity.", "The grains' walls are taken to scatter every phonon. The conductivity in grains includes 0.10 W/(m K) of tunnelling, which was calculated again with the walls' scattering added to the modes' widths. The values by axis within one grain include tunnelling.", "By the fitted force constants, the lowest optical mode at Γ is 62 cm⁻¹, moving the atoms mostly perpendicular to c, with 54% of its kinetic energy on Ba and 35% on Bi; and the lowest mode of the waves that double the cell, at Z, is 35 cm⁻¹, moving the atoms mostly perpendicular to c, with 85% of its kinetic energy on Bi and 10% on Mg. Under 40 cm⁻¹ the fit can be off by tens of cm⁻¹, and can hide a weak instability. A mode can be low because its atoms are heavy, so these shares needn't show which atom is held most loosely.", "A separate calculation of its harmonic spectrum, by frozen waves, found no imaginary mode at its own wavevectors."]}, "run_times": {"this_property": ["Drawing of randomly displaced supercells: 1 s on 4 vCPUs (AMD EPYC).", "r²SCAN+rVV10 single point, 80 runs: from 7 s (24 atoms, 16 k-points) to 32 s (40 atoms, 3×3×3 k-mesh) on 16 vCPUs (AMD EPYC), summing to 16 min.", "r²SCAN+rVV10 single point, 14 runs (24 atoms, 12 k-points): 18 to 31 s each on 4 vCPUs (AMD EPYC), summing to 5.5 min.", "r²SCAN DFPT permittivity and Born charges with their ground state (8 atoms, 100 k-points, 500-point k-mesh for the density and further k-points of its own for the field's response): 41 s on 16 vCPUs (AMD EPYC).", "phono3py and FourPhonon, phonon Boltzmann transport with three-phonon scattering and randomly sampled four-phonon processes, after a fit of force constants to given forces (8 atoms, 1,183 three-phonon q-points): 2.5 min on 16 vCPUs (AMD EPYC).", "Together these used 5.4 vCPU-hours."]}}